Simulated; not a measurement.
{"material": "amorphous Sc₀.₆Si₀.₄O₁.₇ on 4H-SiC", "family": "amorphous insulators on GaN and silicon carbide", "design": {"channel": "4H-SiC", "host": "Sc", "guest": "Si", "share": 0.4, "nitrogen": 0}, "what": "one periodic stack of amorphous Sc₀.₆Si₀.₄O₁.₇ and 4H-SiC(0001), with two interfaces", "formula": "Sc24C120H24O80Si136", "method": "Quenched from the melt with the learned potential PET-MAD, and partly relaxed in r²SCAN with the channel's inner planes held. The barriers use this stack's line-up, HSE06 edges for the channel, and dielectric-dependent PBE0 edges for the vibrating glass. The channel is two mirrored halves, whose backs are capped with hydrogen and face each other across a gap.", "check_against_measurements": {"summary": "Barriers for holes were compared with 18 photoemission values from three groups, mostly of simple oxides on GaN. A change of insulator within one group's values was 0.63 eV off, against 1.03 eV for predicting no change, but among the metal oxides alone it was hardly better than predicting no change. Barriers for electrons failed the same check (1.6 eV off, no better than no change), and oxynitrides, the interface's own dipole and the other properties are unchecked.", "properties": {"barrier for holes": {"bar": "missed, with an error in a change of 0.63 eV, where 0.5 was allowed and predicting no change gives 1.03", "least_change_taken_as_resolved": "0.65 eV"}}, "failed": {"barrier for electrons": "an error in a change of 1.63 eV, against a bar of 0.50 and 1.60 for predicting no change"}}, "known_limit": "Against 12 measured cases on GaN and SiC, ten of this method's conduction edges were within about 0.8 eV, as often high as low. MgO's was about 3 eV too low, and that of an oxide of Al and Ti 1.5 eV too high. So a change in the barrier for electrons between insulators was no better than predicting none.", "caveats": ["By our own rule, a cell is partly crystallised if its cations' strongest Bragg peak is over half a perfect crystal's. Glassy ones have 0.15 to 0.4 of it, and some lie between.", "The hybrid's gaps of these glasses can miss those of real films by about 2 eV either way. Silica's is 9.9 eV against a measured 8.9 (Afanas'ev and Stesmans, 2000), and MgO's barriers on GaN are 2.3 eV for holes and 0.1 for electrons, against a measured 1.2 and 2.8 (Supardan and colleagues, 2019)."], "quench_ps": 13.8, "partly_crystallised": false, "strongest_bragg_peak_of_the_cations": 0.213, "barriers_ev": {"electrons": 1.374, "holes": 2.534}, "r2scan_gap_at_one_k_point_ev": 2.705, "largest_force_left_ev_angstrom": 0.349, "structure_from_learned_potential": {"lattice_angstrom": [[9.228, 5.328, 0.0], [-9.228, 5.328, 0.0], [0.0, 0.0, 46.0]], "sites_fractional": [["Si", 0.0009, 0.502, 0.5948], ["Si", 0.1697, 0.8371, 0.5964], ["Si", 0.9993, 0.9998, 0.5973], ["Si", 0.1686, 0.337, 0.5956], ["Si", 0.3337, 0.6682, 0.5943], ["Si", 0.3339, 0.1731, 0.5968], ["Si", 0.5001, 0.5071, 0.5954], ["Si", 0.664, 0.833, 0.5949], ["Si", 0.5058, 0.008, 0.5962], ["Si", 0.668, 0.3366, 0.5954], ["Si", 0.8382, 0.6719, 0.5955], ["Si", 0.8357, 0.169, 0.5976], ["C", 0.1678, 0.6691, 0.582], ["C", 0.3368, 0.0062, 0.5831], ["C", 0.1658, 0.1679, 0.5831], ["C", 0.3335, 0.5022, 0.5809], ["C", 0.5003, 0.8375, 0.5819], ["C", 0.5012, 0.3384, 0.5827], ["C", 0.6694, 0.6698, 0.5822], ["C", 0.8325, 0.0006, 0.5831], ["C", 0.6715, 0.1719, 0.5821], ["C", 0.8342, 0.5032, 0.582], ["C", 0.0032, 0.8368, 0.5821], ["C", 0.0007, 0.3343, 0.5824], ["Si", 0.1668, 0.6671, 0.5409], ["Si", 0.3339, 0.0013, 0.5416], ["Si", 0.1664, 0.1664, 0.5415], ["Si", 0.3331, 0.5, 0.5405], ["Si", 0.5001, 0.8344, 0.5408], ["Si", 0.4999, 0.334, 0.5413], ["Si", 0.6673, 0.6672, 0.5409], ["Si", 0.8331, 0.0001, 0.5415], ["Si", 0.6677, 0.1675, 0.5412], ["Si", 0.8333, 0.5004, 0.5409], ["Si", 0.0006, 0.8341, 0.5412], ["Si", 0.9998, 0.333, 0.5412], ["C", 0.1667, 0.5, 0.5274], ["C", 0.3333, 0.8333, 0.5274], ["C", 0.1667, 1.0, 0.5274], ["C", 0.3333, 0.3333, 0.5274], ["C", 0.5, 0.6667, 0.5274], ["C", 0.5, 0.1667, 0.5274], ["C", 0.6667, 0.5, 0.5274], ["C", 0.8333, 0.8333, 0.5274], ["C", 0.6667, 1.0, 0.5274], ["C", 0.8333, 0.3333, 0.5274], ["C", 0.0, 0.6667, 0.5274], ["C", 0.0, 0.1667, 0.5274], ["Si", 0.1667, 0.5, 0.4863], ["Si", 0.3333, 0.8333, 0.4863], ["Si", 0.1667, 1.0, 0.4863], ["Si", 0.3333, 0.3333, 0.4863], ["Si", 0.5, 0.6667, 0.4863], ["Si", 0.5, 0.1667, 0.4863], ["Si", 0.6667, 0.5, 0.4863], ["Si", 0.8333, 0.8333, 0.4863], ["Si", 0.6667, 1.0, 0.4863], ["Si", 0.8333, 0.3333, 0.4863], ["Si", 0.0, 0.6667, 0.4863], ["Si", 0.0, 0.1667, 0.4863], ["C", 0.1667, 0.6667, 0.4726], ["C", 0.3333, 0.0, 0.4726], ["C", 0.1667, 0.1667, 0.4726], ["C", 0.3333, 0.5, 0.4726], ["C", 0.5, 0.8333, 0.4726], ["C", 0.5, 0.3333, 0.4726], ["C", 0.6667, 0.6667, 0.4726], ["C", 0.8333, 0.0, 0.4726], ["C", 0.6667, 0.1667, 0.4726], ["C", 0.8333, 0.5, 0.4726], ["C", 0.0, 0.8333, 0.4726], ["C", 0.0, 0.3333, 0.4726], ["Si", 0.1667, 0.6667, 0.4315], ["Si", 0.3333, 0.0, 0.4315], ["Si", 0.1667, 0.1667, 0.4315], ["Si", 0.3333, 0.5, 0.4315], ["Si", 0.5, 0.8333, 0.4315], ["Si", 0.5, 0.3333, 0.4315], ["Si", 0.6667, 0.6667, 0.4315], ["Si", 0.8333, 0.0, 0.4315], ["Si", 0.6667, 0.1667, 0.4315], ["Si", 0.8333, 0.5, 0.4315], ["Si", 0.0, 0.8333, 0.4315], ["Si", 0.0, 0.3333, 0.4315], ["C", 1.0, 0.5, 0.418], ["C", 0.1667, 0.8333, 0.418], ["C", 0.0, 0.0, 0.418], ["C", 0.1667, 0.3333, 0.418], ["C", 0.3333, 0.6667, 0.418], ["C", 0.3333, 0.1667, 0.418], ["C", 0.5, 0.5, 0.418], ["C", 0.6667, 0.8333, 0.418], ["C", 0.5, 1.0, 0.418], ["C", 0.6667, 0.3333, 0.418], ["C", 0.8333, 0.6667, 0.418], ["C", 0.8333, 0.1667, 0.418], ["Si", 1.0, 0.5, 0.3768], ["Si", 0.1667, 0.8333, 0.3768], ["Si", 0.0, 0.0, 0.3768], ["Si", 0.1667, 0.3333, 0.3768], ["Si", 0.3333, 0.6667, 0.3768], ["Si", 0.3333, 0.1667, 0.3768], ["Si", 0.5, 0.5, 0.3768], ["Si", 0.6667, 0.8333, 0.3768], ["Si", 0.5, 1.0, 0.3768], ["Si", 0.6667, 0.3333, 0.3768], ["Si", 0.8333, 0.6667, 0.3768], ["Si", 0.8333, 0.1667, 0.3768], ["C", 0.1667, 0.6667, 0.3631], ["C", 0.3333, 0.0, 0.3631], ["C", 0.1667, 0.1667, 0.3631], ["C", 0.3333, 0.5, 0.3631], ["C", 0.5, 0.8333, 0.3631], ["C", 0.5, 0.3333, 0.3631], ["C", 0.6667, 0.6667, 0.3631], ["C", 0.8333, 0.0, 0.3631], ["C", 0.6667, 0.1667, 0.3631], ["C", 0.8333, 0.5, 0.3631], ["C", 0.0, 0.8333, 0.3631], ["C", 0.0, 0.3333, 0.3631], ["H", 0.1667, 0.6667, 0.3398], ["H", 0.3333, 0.0, 0.3398], ["H", 0.1667, 0.1667, 0.3398], ["H", 0.3333, 0.5, 0.3398], ["H", 0.5, 0.8333, 0.3398], ["H", 0.5, 0.3333, 0.3398], ["H", 0.6667, 0.6667, 0.3398], ["H", 0.8333, 0.0, 0.3398], ["H", 0.6667, 0.1667, 0.3398], ["H", 0.8333, 0.5, 0.3398], ["H", 0.0, 0.8333, 0.3398], ["H", 0.0, 0.3333, 0.3398], ["Si", 0.9905, 0.4955, 1.0], ["Si", 0.1636, 0.8343, 0.9982], ["Si", 0.9975, 0.0042, 0.0008], ["Si", 0.1611, 0.3325, 0.0005], ["Si", 0.3344, 0.6688, 0.9994], ["Si", 0.3325, 0.1694, 0.9983], ["Si", 0.4965, 0.4971, 0.9988], ["Si", 0.6634, 0.8329, 0.0008], ["Si", 0.4974, 0.9975, 0.0001], ["Si", 0.6619, 0.3351, 1.0], ["Si", 0.8291, 0.6618, 0.9992], ["Si", 0.8276, 0.1665, 0.0013], ["C", 0.1631, 0.6655, 0.0117], ["C", 0.3305, 0.0003, 0.0123], ["C", 0.1662, 0.1678, 0.0139], ["C", 0.33, 0.4997, 0.0125], ["C", 0.4977, 0.8327, 0.015], ["C", 0.4958, 0.3322, 0.014], ["C", 0.6645, 0.6655, 0.0127], ["C", 0.8299, 0.0001, 0.0142], ["C", 0.6622, 0.1668, 0.0132], ["C", 0.8293, 0.4993, 0.0147], ["C", 0.9963, 0.8337, 0.0121], ["C", 0.9955, 0.333, 0.0144], ["Si", 0.1662, 0.6667, 0.0539], ["Si", 0.3328, 0.0002, 0.054], ["Si", 0.1673, 0.1671, 0.0547], ["Si", 0.3329, 0.5, 0.0542], ["Si", 0.4995, 0.8331, 0.0552], ["Si", 0.499, 0.333, 0.0545], ["Si", 0.6663, 0.666, 0.0542], ["Si", 0.8327, 0.9999, 0.0551], ["Si", 0.6658, 0.1667, 0.0546], ["Si", 0.8325, 0.4999, 0.055], ["Si", 0.9994, 0.8333, 0.0541], ["Si", 0.9993, 0.3335, 0.055], ["C", 0.1667, 0.5, 0.0683], ["C", 0.3333, 0.8333, 0.0683], ["C", 0.1667, 1.0, 0.0683], ["C", 0.3333, 0.3333, 0.0683], ["C", 0.5, 0.6667, 0.0683], ["C", 0.5, 0.1667, 0.0683], ["C", 0.6667, 0.5, 0.0683], ["C", 0.8333, 0.8333, 0.0683], ["C", 0.6667, 1.0, 0.0683], ["C", 0.8333, 0.3333, 0.0683], ["C", 0.0, 0.6667, 0.0683], ["C", 0.0, 0.1667, 0.0683], ["Si", 0.1667, 0.5, 0.1095], ["Si", 0.3333, 0.8333, 0.1095], ["Si", 0.1667, 1.0, 0.1095], ["Si", 0.3333, 0.3333, 0.1095], ["Si", 0.5, 0.6667, 0.1095], ["Si", 0.5, 0.1667, 0.1095], ["Si", 0.6667, 0.5, 0.1095], ["Si", 0.8333, 0.8333, 0.1095], ["Si", 0.6667, 1.0, 0.1095], ["Si", 0.8333, 0.3333, 0.1095], ["Si", 0.0, 0.6667, 0.1095], ["Si", 0.0, 0.1667, 0.1095], ["C", 0.1667, 0.6667, 0.1232], ["C", 0.3333, 0.0, 0.1232], ["C", 0.1667, 0.1667, 0.1232], ["C", 0.3333, 0.5, 0.1232], ["C", 0.5, 0.8333, 0.1232], ["C", 0.5, 0.3333, 0.1232], ["C", 0.6667, 0.6667, 0.1232], ["C", 0.8333, 0.0, 0.1232], ["C", 0.6667, 0.1667, 0.1232], ["C", 0.8333, 0.5, 0.1232], ["C", 0.0, 0.8333, 0.1232], ["C", 0.0, 0.3333, 0.1232], ["Si", 0.1667, 0.6667, 0.1642], ["Si", 0.3333, 0.0, 0.1642], ["Si", 0.1667, 0.1667, 0.1642], ["Si", 0.3333, 0.5, 0.1642], ["Si", 0.5, 0.8333, 0.1642], ["Si", 0.5, 0.3333, 0.1642], ["Si", 0.6667, 0.6667, 0.1642], ["Si", 0.8333, 0.0, 0.1642], ["Si", 0.6667, 0.1667, 0.1642], ["Si", 0.8333, 0.5, 0.1642], ["Si", 0.0, 0.8333, 0.1642], ["Si", 0.0, 0.3333, 0.1642], ["C", 1.0, 0.5, 0.1778], ["C", 0.1667, 0.8333, 0.1778], ["C", 0.0, 0.0, 0.1778], ["C", 0.1667, 0.3333, 0.1778], ["C", 0.3333, 0.6667, 0.1778], ["C", 0.3333, 0.1667, 0.1778], ["C", 0.5, 0.5, 0.1778], ["C", 0.6667, 0.8333, 0.1778], ["C", 0.5, 1.0, 0.1778], ["C", 0.6667, 0.3333, 0.1778], ["C", 0.8333, 0.6667, 0.1778], ["C", 0.8333, 0.1667, 0.1778], ["Si", 1.0, 0.5, 0.2189], ["Si", 0.1667, 0.8333, 0.2189], ["Si", 0.0, 0.0, 0.2189], ["Si", 0.1667, 0.3333, 0.2189], ["Si", 0.3333, 0.6667, 0.2189], ["Si", 0.3333, 0.1667, 0.2189], ["Si", 0.5, 0.5, 0.2189], ["Si", 0.6667, 0.8333, 0.2189], ["Si", 0.5, 1.0, 0.2189], ["Si", 0.6667, 0.3333, 0.2189], ["Si", 0.8333, 0.6667, 0.2189], ["Si", 0.8333, 0.1667, 0.2189], ["C", 0.1667, 0.6667, 0.2327], ["C", 0.3333, 0.0, 0.2327], ["C", 0.1667, 0.1667, 0.2327], ["C", 0.3333, 0.5, 0.2327], ["C", 0.5, 0.8333, 0.2327], ["C", 0.5, 0.3333, 0.2327], ["C", 0.6667, 0.6667, 0.2327], ["C", 0.8333, 0.0, 0.2327], ["C", 0.6667, 0.1667, 0.2327], ["C", 0.8333, 0.5, 0.2327], ["C", 0.0, 0.8333, 0.2327], ["C", 0.0, 0.3333, 0.2327], ["H", 0.1667, 0.6667, 0.2559], ["H", 0.3333, 0.0, 0.2559], ["H", 0.1667, 0.1667, 0.2559], ["H", 0.3333, 0.5, 0.2559], ["H", 0.5, 0.8333, 0.2559], ["H", 0.5, 0.3333, 0.2559], ["H", 0.6667, 0.6667, 0.2559], ["H", 0.8333, 0.0, 0.2559], ["H", 0.6667, 0.1667, 0.2559], ["H", 0.8333, 0.5, 0.2559], ["H", 0.0, 0.8333, 0.2559], ["H", 0.0, 0.3333, 0.2559], ["O", 0.8344, 0.6026, 0.8672], ["Sc", 0.3464, 0.3751, 0.6602], ["O", 0.4673, 0.597, 0.6792], ["Sc", 0.5532, 0.827, 0.7746], ["O", 0.4904, 0.5302, 0.6306], ["O", 0.8573, 0.2686, 0.7391], ["O", 0.4247, 0.9028, 0.8641], ["O", 0.8888, 0.2398, 0.7962], ["O", 0.6745, 0.3345, 0.7178], ["O", 0.2111, 0.4606, 0.898], ["O", 0.9932, 0.4978, 0.6304], ["O", 0.003, 0.6484, 0.9221], ["O", 0.1438, 0.8544, 0.8347], ["O", 0.1028, 0.9273, 0.9122], ["Sc", 0.6388, 0.7294, 0.7134], ["O", 0.9985, 0.0348, 0.9653], ["O", 0.0515, 0.121, 0.7616], ["Si", 0.4842, 0.7008, 0.6506], ["O", 0.3434, 0.6677, 0.6301], ["Sc", 0.2894, 0.3581, 0.8246], ["O", 0.5256, 0.5235, 0.9033], ["O", 0.5224, 0.8527, 0.9164], ["O", 0.0839, 0.3029, 0.8502], ["O", 0.73, 0.0257, 0.8519], ["O", 0.6609, 0.3408, 0.865], ["Si", 0.1627, 0.0053, 0.8224], ["Sc", 0.1656, 0.1103, 0.93], ["O", 0.7548, 0.5766, 0.6861], ["O", 0.7099, 0.7827, 0.7548], ["Si", 0.1336, 0.8834, 0.7217], ["O", 0.8373, 0.1626, 0.6332], ["O", 0.6764, 0.1083, 0.6958], ["Sc", 0.2968, 0.7678, 0.8316], ["O", 0.4947, 0.4869, 0.9639], ["O", 0.7609, 0.9349, 0.8028], ["O", 0.1788, 0.5874, 0.8507], ["Si", 0.5089, 0.8369, 0.9513], ["O", 0.3797, 0.4596, 0.8602], ["O", 0.5706, 0.1366, 0.8154], ["Sc", 0.8297, 0.4975, 0.6541], ["O", 0.2759, 0.8249, 0.9135], ["O", 0.5213, 0.0962, 0.9006], ["O", 0.2463, 0.8204, 0.722], ["O", 0.2965, 0.7112, 0.7873], ["O", 0.344, 0.196, 0.6327], ["O", 0.8816, 0.3701, 0.6827], ["Si", 0.8102, 0.4521, 0.8823], ["Sc", 0.6286, 0.5525, 0.7762], ["Sc", 0.9032, 0.8746, 0.7733], ["O", 0.5015, 0.9768, 0.9648], ["O", 0.8453, 0.6722, 0.6315], ["Sc", 0.6942, 0.0016, 0.6604], ["O", 0.1639, 0.9885, 0.7868], ["O", 0.5842, 0.5219, 0.7302], ["O", 0.0095, 0.1607, 0.9186], ["O", 0.4529, 0.5942, 0.7768], ["O", 0.363, 0.6925, 0.9639], ["O", 0.1586, 0.8397, 0.9629], ["Sc", 0.0671, 0.4041, 0.6612], ["O", 0.8378, 0.1667, 0.9653], ["Si", 0.7794, 0.271, 0.7091], ["O", 0.9384, 0.4113, 0.8788], ["Si", 0.9806, 0.1757, 0.9515], ["Sc", 0.4704, 0.9465, 0.7179], ["O", 0.1873, 0.4166, 0.796], ["Si", 0.2054, 0.1184, 0.7622], ["O", 0.131, 0.3135, 0.9652], ["O", 0.0815, 0.8604, 0.6872], ["O", 0.6504, 0.837, 0.9651], ["O", 0.1688, 0.606, 0.6791], ["O", 0.177, 0.348, 0.6311], ["O", 0.2027, 0.3796, 0.6882], ["Sc", 0.5962, 0.1213, 0.8592], ["Sc", 0.5165, 0.3595, 0.9373], ["O", 0.9613, 0.4806, 0.9646], ["Si", 0.624, 0.4439, 0.7047], ["Sc", 0.4871, 0.2597, 0.8049], ["Sc", 0.7018, 0.2064, 0.7774], ["O", 0.9869, 0.9852, 0.6324], ["O", 0.7737, 0.882, 0.6841], ["Sc", 0.292, 0.5827, 0.7073], ["O", 0.2316, 0.0586, 0.7318], ["O", 0.0048, 0.992, 0.8292], ["Sc", 0.4863, 0.1684, 0.6569], ["O", 0.8319, 0.642, 0.9635], ["O", 0.1948, 0.4976, 0.7461], ["Si", 0.1035, 0.4426, 0.8702], ["O", 0.8266, 0.6962, 0.799], ["O", 0.6625, 0.3481, 0.965], ["O", 0.3195, 0.2809, 0.9089], ["O", 0.4832, 0.8314, 0.6718], ["Si", 0.6679, 0.8706, 0.8335], ["O", 0.5252, 0.454, 0.8185], ["O", 0.337, 0.2621, 0.7759], ["Si", 0.1328, 0.8109, 0.9278], ["Sc", 0.601, 0.5352, 0.8606], ["Si", 0.8736, 0.5377, 0.9442], ["Sc", 0.2478, 0.8189, 0.669], ["Si", 0.3501, 0.4342, 0.8953], ["O", 0.3911, 0.0177, 0.6846], ["Sc", 0.9175, 0.1359, 0.829], ["O", 0.4938, 0.3392, 0.6822], ["O", 0.6493, 0.3658, 0.7774], ["O", 0.5697, 0.0155, 0.7576], ["Si", 0.4336, 0.922, 0.8997], ["O", 0.1743, 0.836, 0.6313], ["O", 0.5257, 0.0279, 0.6315], ["Sc", 0.9074, 0.7614, 0.8382], ["O", 0.7599, 0.444, 0.9169], ["O", 0.668, 0.3394, 0.6317], ["O", 0.4774, 0.7615, 0.7287], ["O", 0.2922, 0.1629, 0.832], ["Sc", 0.9135, 0.8389, 0.6629], ["O", 0.5058, 0.7994, 0.8216], ["O", 0.7068, 0.756, 0.8493], ["O", 0.6385, 0.8158, 0.6316], ["Sc", 0.0296, 0.2985, 0.763], ["O", 0.3344, 0.1781, 0.9624], ["O", 0.9901, 0.8178, 0.7416], ["Si", 0.2867, 0.5627, 0.7766]]}, "structure_after_r2scan": {"lattice_angstrom": [[9.228, 5.328, 0.0], [-9.228, 5.328, 0.0], [0.0, 0.0, 46.0]], "sites_fractional": [["Si", 0.0012, 0.4989, 0.5953], ["Si", 0.1662, 0.8349, 0.5964], ["Si", 0.9978, 0.9993, 0.5969], ["Si", 0.1683, 0.335, 0.596], ["Si", 0.3368, 0.6677, 0.5946], ["Si", 0.3326, 0.1695, 0.597], ["Si", 0.5, 0.5049, 0.5949], ["Si", 0.6661, 0.8308, 0.5939], ["Si", 0.4962, 0.9994, 0.5954], ["Si", 0.6662, 0.3319, 0.5956], ["Si", 0.8369, 0.6672, 0.5961], ["Si", 0.8313, 0.1625, 0.5976], ["C", 0.1684, 0.6677, 0.5829], ["C", 0.3313, 0.0021, 0.5823], ["C", 0.1655, 0.1665, 0.5832], ["C", 0.3329, 0.5005, 0.5811], ["C", 0.501, 0.8348, 0.5815], ["C", 0.5003, 0.3358, 0.583], ["C", 0.6697, 0.6664, 0.5818], ["C", 0.8323, 0.9986, 0.5824], ["C", 0.6663, 0.1658, 0.5827], ["C", 0.8336, 0.4993, 0.5825], ["C", 0.0001, 0.834, 0.5824], ["C", 0.9989, 0.3308, 0.5829], ["Si", 0.1672, 0.6669, 0.5413], ["Si", 0.3325, 0.0006, 0.5413], ["Si", 0.1663, 0.1661, 0.5416], ["Si", 0.3328, 0.4998, 0.5406], ["Si", 0.5002, 0.8339, 0.5407], ["Si", 0.4998, 0.3336, 0.5413], ["Si", 0.6676, 0.6664, 0.5408], ["Si", 0.8332, 0.9999, 0.5412], ["Si", 0.6668, 0.1664, 0.5414], ["Si", 0.8331, 0.4998, 0.5411], ["Si", 0.0, 0.8337, 0.5413], ["Si", 0.9995, 0.3324, 0.5415], ["C", 0.1667, 0.5, 0.5274], ["C", 0.3333, 0.8333, 0.5274], ["C", 0.1667, 1.0, 0.5274], ["C", 0.3333, 0.3333, 0.5274], ["C", 0.5, 0.6667, 0.5274], ["C", 0.5, 0.1667, 0.5274], ["C", 0.6667, 0.5, 0.5274], ["C", 0.8333, 0.8333, 0.5274], ["C", 0.6667, 1.0, 0.5274], ["C", 0.8333, 0.3333, 0.5274], ["C", 0.0, 0.6667, 0.5274], ["C", 0.0, 0.1667, 0.5274], ["Si", 0.1667, 0.5, 0.4863], ["Si", 0.3333, 0.8333, 0.4863], ["Si", 0.1667, 1.0, 0.4863], ["Si", 0.3333, 0.3333, 0.4863], ["Si", 0.5, 0.6667, 0.4863], ["Si", 0.5, 0.1667, 0.4863], ["Si", 0.6667, 0.5, 0.4863], ["Si", 0.8333, 0.8333, 0.4863], ["Si", 0.6667, 1.0, 0.4863], ["Si", 0.8333, 0.3333, 0.4863], ["Si", 0.0, 0.6667, 0.4863], ["Si", 0.0, 0.1667, 0.4863], ["C", 0.1667, 0.6667, 0.4726], ["C", 0.3333, 0.0, 0.4726], ["C", 0.1667, 0.1667, 0.4726], ["C", 0.3333, 0.5, 0.4726], ["C", 0.5, 0.8333, 0.4726], ["C", 0.5, 0.3333, 0.4726], ["C", 0.6667, 0.6667, 0.4726], ["C", 0.8333, 0.0, 0.4726], ["C", 0.6667, 0.1667, 0.4726], ["C", 0.8333, 0.5, 0.4726], ["C", 0.0, 0.8333, 0.4726], ["C", 0.0, 0.3333, 0.4726], ["Si", 0.1667, 0.6667, 0.4315], ["Si", 0.3333, 0.0, 0.4315], ["Si", 0.1667, 0.1667, 0.4315], ["Si", 0.3333, 0.5, 0.4315], ["Si", 0.5, 0.8333, 0.4315], ["Si", 0.5, 0.3333, 0.4315], ["Si", 0.6667, 0.6667, 0.4315], ["Si", 0.8333, 0.0, 0.4315], ["Si", 0.6667, 0.1667, 0.4315], ["Si", 0.8333, 0.5, 0.4315], ["Si", 0.0, 0.8333, 0.4315], ["Si", 0.0, 0.3333, 0.4315], ["C", 1.0, 0.5, 0.418], ["C", 0.1667, 0.8333, 0.418], ["C", 0.0, 0.0, 0.418], ["C", 0.1667, 0.3333, 0.418], ["C", 0.3333, 0.6667, 0.418], ["C", 0.3333, 0.1667, 0.418], ["C", 0.5, 0.5, 0.418], ["C", 0.6667, 0.8333, 0.418], ["C", 0.5, 1.0, 0.418], ["C", 0.6667, 0.3333, 0.418], ["C", 0.8333, 0.6667, 0.418], ["C", 0.8333, 0.1667, 0.418], ["Si", 1.0, 0.5, 0.3768], ["Si", 0.1667, 0.8333, 0.3768], ["Si", 0.0, 0.0, 0.3768], ["Si", 0.1667, 0.3333, 0.3768], ["Si", 0.3333, 0.6667, 0.3768], ["Si", 0.3333, 0.1667, 0.3768], ["Si", 0.5, 0.5, 0.3768], ["Si", 0.6667, 0.8333, 0.3768], ["Si", 0.5, 1.0, 0.3768], ["Si", 0.6667, 0.3333, 0.3768], ["Si", 0.8333, 0.6667, 0.3768], ["Si", 0.8333, 0.1667, 0.3768], ["C", 0.1667, 0.6667, 0.3631], ["C", 0.3333, 0.0, 0.3631], ["C", 0.1667, 0.1667, 0.3631], ["C", 0.3333, 0.5, 0.3631], ["C", 0.5, 0.8333, 0.3631], ["C", 0.5, 0.3333, 0.3631], ["C", 0.6667, 0.6667, 0.3631], ["C", 0.8333, 0.0, 0.3631], ["C", 0.6667, 0.1667, 0.3631], ["C", 0.8333, 0.5, 0.3631], ["C", 0.0, 0.8333, 0.3631], ["C", 0.0, 0.3333, 0.3631], ["H", 0.1667, 0.6667, 0.3398], ["H", 0.3333, 0.0, 0.3398], ["H", 0.1667, 0.1667, 0.3398], ["H", 0.3333, 0.5, 0.3398], ["H", 0.5, 0.8333, 0.3398], ["H", 0.5, 0.3333, 0.3398], ["H", 0.6667, 0.6667, 0.3398], ["H", 0.8333, 0.0, 0.3398], ["H", 0.6667, 0.1667, 0.3398], ["H", 0.8333, 0.5, 0.3398], ["H", 0.0, 0.8333, 0.3398], ["H", 0.0, 0.3333, 0.3398], ["Si", 0.9933, 0.4949, 0.0002], ["Si", 0.166, 0.8326, 0.9978], ["Si", 0.0004, 0.0031, 0.0007], ["Si", 0.1632, 0.3318, 0.0007], ["Si", 0.335, 0.6669, 0.0002], ["Si", 0.3351, 0.1687, 0.9982], ["Si", 0.4985, 0.4979, 0.999], ["Si", 0.666, 0.8318, 0.0014], ["Si", 0.4995, 0.996, 0.9999], ["Si", 0.6679, 0.3376, 0.9998], ["Si", 0.8313, 0.6616, 0.9992], ["Si", 0.8314, 0.1658, 0.0008], ["C", 0.1647, 0.6649, 0.0119], ["C", 0.3326, 0.9993, 0.0119], ["C", 0.1688, 0.1672, 0.0138], ["C", 0.3316, 0.4985, 0.0129], ["C", 0.4997, 0.8322, 0.0152], ["C", 0.4995, 0.3324, 0.0134], ["C", 0.6666, 0.6648, 0.013], ["C", 0.8325, 0.9994, 0.0142], ["C", 0.6649, 0.1669, 0.0124], ["C", 0.8325, 0.4998, 0.0149], ["C", 0.999, 0.833, 0.0118], ["C", 0.9977, 0.3323, 0.0144], ["Si", 0.1662, 0.6664, 0.054], ["Si", 0.333, 0.9999, 0.0538], ["Si", 0.1677, 0.1669, 0.0546], ["Si", 0.333, 0.4996, 0.0544], ["Si", 0.4998, 0.8331, 0.0553], ["Si", 0.4997, 0.3329, 0.0543], ["Si", 0.6667, 0.6658, 0.0543], ["Si", 0.8331, 0.9998, 0.055], ["Si", 0.6663, 0.1668, 0.0543], ["Si", 0.8329, 0.4999, 0.055], ["Si", 0.9998, 0.8331, 0.054], ["Si", 0.9995, 0.3333, 0.055], ["C", 0.1667, 0.5, 0.0683], ["C", 0.3333, 0.8333, 0.0683], ["C", 0.1667, 1.0, 0.0683], ["C", 0.3333, 0.3333, 0.0683], ["C", 0.5, 0.6667, 0.0683], ["C", 0.5, 0.1667, 0.0683], ["C", 0.6667, 0.5, 0.0683], ["C", 0.8333, 0.8333, 0.0683], ["C", 0.6667, 1.0, 0.0683], ["C", 0.8333, 0.3333, 0.0683], ["C", 0.0, 0.6667, 0.0683], ["C", 0.0, 0.1667, 0.0683], ["Si", 0.1667, 0.5, 0.1095], ["Si", 0.3333, 0.8333, 0.1095], ["Si", 0.1667, 1.0, 0.1095], ["Si", 0.3333, 0.3333, 0.1095], ["Si", 0.5, 0.6667, 0.1095], ["Si", 0.5, 0.1667, 0.1095], ["Si", 0.6667, 0.5, 0.1095], ["Si", 0.8333, 0.8333, 0.1095], ["Si", 0.6667, 1.0, 0.1095], ["Si", 0.8333, 0.3333, 0.1095], ["Si", 0.0, 0.6667, 0.1095], ["Si", 0.0, 0.1667, 0.1095], ["C", 0.1667, 0.6667, 0.1232], ["C", 0.3333, 0.0, 0.1232], ["C", 0.1667, 0.1667, 0.1232], ["C", 0.3333, 0.5, 0.1232], ["C", 0.5, 0.8333, 0.1232], ["C", 0.5, 0.3333, 0.1232], ["C", 0.6667, 0.6667, 0.1232], ["C", 0.8333, 0.0, 0.1232], ["C", 0.6667, 0.1667, 0.1232], ["C", 0.8333, 0.5, 0.1232], ["C", 0.0, 0.8333, 0.1232], ["C", 0.0, 0.3333, 0.1232], ["Si", 0.1667, 0.6667, 0.1642], ["Si", 0.3333, 0.0, 0.1642], ["Si", 0.1667, 0.1667, 0.1642], ["Si", 0.3333, 0.5, 0.1642], ["Si", 0.5, 0.8333, 0.1642], ["Si", 0.5, 0.3333, 0.1642], ["Si", 0.6667, 0.6667, 0.1642], ["Si", 0.8333, 0.0, 0.1642], ["Si", 0.6667, 0.1667, 0.1642], ["Si", 0.8333, 0.5, 0.1642], ["Si", 0.0, 0.8333, 0.1642], ["Si", 0.0, 0.3333, 0.1642], ["C", 1.0, 0.5, 0.1778], ["C", 0.1667, 0.8333, 0.1778], ["C", 0.0, 0.0, 0.1778], ["C", 0.1667, 0.3333, 0.1778], ["C", 0.3333, 0.6667, 0.1778], ["C", 0.3333, 0.1667, 0.1778], ["C", 0.5, 0.5, 0.1778], ["C", 0.6667, 0.8333, 0.1778], ["C", 0.5, 1.0, 0.1778], ["C", 0.6667, 0.3333, 0.1778], ["C", 0.8333, 0.6667, 0.1778], ["C", 0.8333, 0.1667, 0.1778], ["Si", 1.0, 0.5, 0.2189], ["Si", 0.1667, 0.8333, 0.2189], ["Si", 0.0, 0.0, 0.2189], ["Si", 0.1667, 0.3333, 0.2189], ["Si", 0.3333, 0.6667, 0.2189], ["Si", 0.3333, 0.1667, 0.2189], ["Si", 0.5, 0.5, 0.2189], ["Si", 0.6667, 0.8333, 0.2189], ["Si", 0.5, 1.0, 0.2189], ["Si", 0.6667, 0.3333, 0.2189], ["Si", 0.8333, 0.6667, 0.2189], ["Si", 0.8333, 0.1667, 0.2189], ["C", 0.1667, 0.6667, 0.2327], ["C", 0.3333, 0.0, 0.2327], ["C", 0.1667, 0.1667, 0.2327], ["C", 0.3333, 0.5, 0.2327], ["C", 0.5, 0.8333, 0.2327], ["C", 0.5, 0.3333, 0.2327], ["C", 0.6667, 0.6667, 0.2327], ["C", 0.8333, 0.0, 0.2327], ["C", 0.6667, 0.1667, 0.2327], ["C", 0.8333, 0.5, 0.2327], ["C", 0.0, 0.8333, 0.2327], ["C", 0.0, 0.3333, 0.2327], ["H", 0.1667, 0.6667, 0.2559], ["H", 0.3333, 0.0, 0.2559], ["H", 0.1667, 0.1667, 0.2559], ["H", 0.3333, 0.5, 0.2559], ["H", 0.5, 0.8333, 0.2559], ["H", 0.5, 0.3333, 0.2559], ["H", 0.6667, 0.6667, 0.2559], ["H", 0.8333, 0.0, 0.2559], ["H", 0.6667, 0.1667, 0.2559], ["H", 0.8333, 0.5, 0.2559], ["H", 0.0, 0.8333, 0.2559], ["H", 0.0, 0.3333, 0.2559], ["O", 0.8396, 0.5799, 0.8651], ["Sc", 0.3512, 0.3675, 0.6612], ["O", 0.4793, 0.5851, 0.679], ["Sc", 0.592, 0.8029, 0.773], ["O", 0.4944, 0.5302, 0.6304], ["O", 0.8884, 0.2674, 0.7387], ["O", 0.4523, 0.8689, 0.8645], ["O", 0.922, 0.2151, 0.7933], ["O", 0.6693, 0.281, 0.7158], ["O", 0.2417, 0.4641, 0.8943], ["O", 0.9972, 0.4949, 0.631], ["O", 0.9943, 0.6404, 0.9233], ["O", 0.1946, 0.8531, 0.8342], ["O", 0.1068, 0.9206, 0.912], ["Sc", 0.6745, 0.6912, 0.7123], ["O", 0.0045, 0.0332, 0.965], ["O", 0.0849, 0.1005, 0.7582], ["Si", 0.5024, 0.6893, 0.6497], ["O", 0.3598, 0.6767, 0.6308], ["Sc", 0.3714, 0.3684, 0.8124], ["O", 0.5358, 0.5203, 0.9011], ["O", 0.5179, 0.8305, 0.9177], ["O", 0.077, 0.2917, 0.8525], ["O", 0.7797, 0.0135, 0.8502], ["O", 0.7007, 0.3067, 0.8617], ["Si", 0.2182, 0.007, 0.822], ["Sc", 0.1725, 0.1058, 0.9293], ["O", 0.7474, 0.5369, 0.6887], ["O", 0.746, 0.7467, 0.7539], ["Si", 0.1852, 0.8693, 0.7214], ["O", 0.8258, 0.1455, 0.6329], ["O", 0.7318, 0.0871, 0.6965], ["Sc", 0.3324, 0.7569, 0.8296], ["O", 0.4964, 0.4891, 0.964], ["O", 0.8041, 0.9184, 0.7995], ["O", 0.1943, 0.5797, 0.8475], ["Si", 0.5093, 0.8282, 0.9525], ["O", 0.3999, 0.4289, 0.8554], ["O", 0.6157, 0.1054, 0.8175], ["Sc", 0.8301, 0.4845, 0.6545], ["O", 0.2692, 0.8084, 0.9106], ["O", 0.5276, 0.0701, 0.8984], ["O", 0.2947, 0.8011, 0.7222], ["O", 0.3361, 0.6985, 0.786], ["O", 0.3444, 0.1881, 0.633], ["O", 0.896, 0.3662, 0.6829], ["Si", 0.8267, 0.4381, 0.882], ["Sc", 0.6787, 0.5327, 0.7777], ["Sc", 0.9472, 0.8579, 0.7711], ["O", 0.504, 0.9715, 0.9646], ["O", 0.8496, 0.6641, 0.6323], ["Sc", 0.7537, 0.9789, 0.6618], ["O", 0.202, 0.9815, 0.7865], ["O", 0.5981, 0.4819, 0.7337], ["O", 0.0197, 0.161, 0.9184], ["O", 0.4747, 0.5593, 0.7809], ["O", 0.3622, 0.6871, 0.9649], ["O", 0.1666, 0.8371, 0.9622], ["Sc", 0.0882, 0.4178, 0.6621], ["O", 0.8443, 0.1642, 0.9648], ["Si", 0.8041, 0.2526, 0.7086], ["O", 0.9715, 0.4267, 0.8826], ["Si", 0.9885, 0.1746, 0.9513], ["Sc", 0.5182, 0.9313, 0.716], ["O", 0.2098, 0.3971, 0.7961], ["Si", 0.2443, 0.1075, 0.7613], ["O", 0.1358, 0.3128, 0.9653], ["O", 0.1353, 0.8579, 0.6871], ["O", 0.6524, 0.8322, 0.9658], ["O", 0.2022, 0.6171, 0.6773], ["O", 0.1831, 0.3482, 0.6316], ["O", 0.2132, 0.3783, 0.6889], ["Sc", 0.6363, 0.0815, 0.8618], ["Sc", 0.5171, 0.3627, 0.9378], ["O", 0.9628, 0.4771, 0.965], ["Si", 0.6199, 0.3986, 0.707], ["Sc", 0.5878, 0.2716, 0.8213], ["Sc", 0.731, 0.1783, 0.7779], ["O", 0.9845, 0.9896, 0.6325], ["O", 0.8173, 0.8483, 0.6831], ["Sc", 0.3175, 0.5923, 0.7084], ["O", 0.28, 0.0426, 0.7325], ["O", 0.0621, 0.9945, 0.8307], ["Sc", 0.492, 0.159, 0.6566], ["O", 0.8321, 0.6398, 0.9637], ["O", 0.2286, 0.484, 0.7459], ["Si", 0.1218, 0.442, 0.8691], ["O", 0.8823, 0.6902, 0.7992], ["O", 0.6793, 0.3624, 0.9641], ["O", 0.3328, 0.272, 0.9072], ["O", 0.524, 0.8293, 0.6719], ["Si", 0.7158, 0.8655, 0.8303], ["O", 0.5935, 0.4684, 0.8191], ["O", 0.363, 0.2592, 0.774], ["Si", 0.1313, 0.7996, 0.9274], ["Sc", 0.6293, 0.5583, 0.8612], ["Si", 0.862, 0.5222, 0.9452], ["Sc", 0.302, 0.8269, 0.6626], ["Si", 0.3653, 0.4191, 0.8903], ["O", 0.4328, 0.0119, 0.6855], ["Sc", 0.9706, 0.1318, 0.8277], ["O", 0.4845, 0.3136, 0.6845], ["O", 0.6915, 0.346, 0.7831], ["O", 0.6098, 0.9903, 0.7567], ["Si", 0.4326, 0.8954, 0.899], ["O", 0.1609, 0.8346, 0.632], ["O", 0.4796, 0.9966, 0.6306], ["Sc", 0.9559, 0.7557, 0.8385], ["O", 0.7603, 0.4297, 0.9151], ["O", 0.6667, 0.3297, 0.6321], ["O", 0.5199, 0.7396, 0.7284], ["O", 0.3597, 0.1624, 0.829], ["Sc", 0.9812, 0.8447, 0.6592], ["O", 0.5502, 0.7879, 0.8203], ["O", 0.7611, 0.7617, 0.848], ["O", 0.6523, 0.8099, 0.6303], ["Sc", 0.061, 0.2795, 0.7609], ["O", 0.3412, 0.1799, 0.9621], ["O", 0.0398, 0.7988, 0.741], ["Si", 0.3135, 0.5436, 0.7769]]}, "definitions": "The barrier for holes is the channel's valence edge less the insulator's, and that for electrons is the insulator's conduction edge less the channel's. By our own rule, the glass's valence edge passes over one filled level for every 20 anions, which in oxides usually puts it 0.2 to 0.7 eV under the highest, and with nitrogen can put it further. Its conduction edge passes over up to as many empty levels that are spread over fewer than ten atoms.", "run_times": ["r²SCAN and HSE06 on the channel's crystal (8 atoms): 8 s on 16 vCPUs (Intel Xeon).", "melt, quench and vibrations of the glass with PET-MAD, 6 runs (108 atoms): 976 to 2,361 s each on 4 vCPUs (AMD EPYC, Intel Xeon).", "r²SCAN relaxation of the glass in the DFT code, 6 runs (108 atoms): 105 to 557 s each on 16 vCPUs (AMD EPYC, Intel Xeon).", "levels of the glass in the DFT code, once with HSE06 and twice with dielectric-dependent PBE0, 6 runs (108 atoms): 223 to 431 s each on 16 vCPUs (AMD EPYC).", "melt and quench of the insulator on the channel with PET-MAD, 10 runs (288 atoms): 1,111 to 1,510 s each on 16 vCPUs (AMD EPYC).", "r²SCAN relaxation of the stack in the DFT code, 10 runs (384 atoms): 168 to 946 s each on 16 vCPUs (AMD EPYC, Intel Xeon)."]}